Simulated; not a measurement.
{"film": "amorphous In–Ga–Zn oxide (In:Ga:Zn = 10:1:1)", "defect": "one H in an oxygen vacancy", "series": "Single H atoms in oxygen vacancies in amorphous In–Ga–Zn oxide (In:Ga:Zn = 10:1:1), from site to site", "method": "Plane-wave PAW DFT in our DFT code, at the one k-point (¼, ¼, ¼) and at the film's own fixed lattice. r²SCAN found the structures, with the middle of a smooth cutoff at 330 eV in the searches and then at 540 eV. HSE06, DD-PBE0 and HISS are single points at those structures, at 510 eV. DD-PBE0 has 1/ε∞ = 0.25 of exact exchange, by the film's calculated ε∞, and HISS is a double range-separated hybrid. An even number of electrons was relaxed without spin, and then tested for a lower magnetic state in r²SCAN, but in the hybrids only at saddles with a narrow gap. \"HSE06, relaxed\" is no single point, but has each structure converged again in HSE06. At each charge DFT relaxed starting structures about the site, and for a full shell that stayed there a learned potential proposed more. The lowest form at the site was taken, which needn't be the lowest in the cell. Where hops were searched, it then settled, step by step, into any lower minimum that it reaches with its electrons kept, either over less than 0.2 eV or, if that minimum is no hop away, by a way no higher than its lowest hop. Values are for the settled form unless they say otherwise. Only forms with the H on metal were searched, and a hydroxyl beside trapped electrons may lie lower. Further electrons count as the defect's if a metal within 4.2 Å of the H has a good share of them, so their trap may be a new bond beside it. Some starts at −1 moved metals or an O by 1 to 3 Å to make room for one, and how fast such a form arises is unknown. The learned potential followed up only the first round of those starts, and only where that gave a new or lower form. A formation energy has the Fermi level at the conduction edge, counts O from ½O₂ and H from ½H₂ at rest, and has Kumagai and Oba's correction for a charge's images. A level (q/q′) is the Fermi level at which those charges tie. Levels are counted from the same method's conduction edge in the perfect cell, with its atoms at rest, so a negative one is in the gap and a positive one in the band. That edge is at Γ, from a 2×2×2 mesh. Electrons that spread over more than a quarter of the atoms are the band's, and give no value. Atoms' shares and charges, lengths and harmonic wavenumbers are r²SCAN's. A free energy adds the ideal gas and three modes for each atom that comes or goes, and no other change in the film's vibrations or edges. To see whether the glass itself had relaxed, each full shell's form was undone, with any missing O put back in the best of up to 25 holes. A form one hop away wasn't, and may include such a gain. It's the end of one of the lowest few hops, and others may end lower. In, Ga and Zn count as bonded to O within 2.65, 2.35 and 2.5 Å, and to H within 2.45, 2.2 and 2.25. A bond to O is broken or made if it passes that by 0.15 Å on both sides. Coordinates are in Å from the O, the vacant site, the H or the middle of two H.", "film's_making": "The film is modelled by 7 cubic, periodic and stoichiometric cells of 177 atoms, with no surface and no hydrogen of their own. A learned potential cooled each from a melt, at 30 K/ps from 1,900 to 700 K, at no pressure. Most compositions were cooled more slowly, but those like this one then tend to crystallise. 1 more of this film's cells was dropped for beginning to crystallise. r²SCAN relaxed the cells to zero pressure, though a cube keeps a shear stress of about 1 GPa, and aged them: it put a vacancy (neutral, and +2) or a proton at each O, or a hydride beside each metal atom, relaxed, undid that and relaxed again, and kept any form that was over 0.04 eV lower with no O–O or metal–metal bond. A wider search can still find lower ones. A sputtered or ALD film isn't made so, and its structure may differ.", "known_errors": "At 34 sites r²SCAN's search was repeated with twice the effort and another seed. Of their 60 forms, 49 kept their energy within 0.05 eV. Seven came out lower, by up to 0.4 eV (about 30% of r²SCAN's gap), and four higher, by up to 0.75. Forms in five compositions were relaxed again in cells eight times as large, in r²SCAN at the lower cutoff and with no new search. Some bare vacancies then gave their electrons to the band, and fell by 0.4 to 1.5 eV (30% of r²SCAN's gap or more), so the small cell can hold forms that a film wouldn't. They were all three neutral ones whose filled level lay within 0.3 eV of the conduction edge, three of 13 from there to 0.7, and seven of nine at +1 within 0.6, but none of 13 deeper forms. With electrons kept at the defect, 39 levels moved by 0.05 eV (root mean square; 4% of that gap), and 81 formation energies by 0.06, but 20 others, in which more than five atoms move over 0.5 Å, by 0.18 (15%). At the same structures, 16 r²SCAN levels differed in VASP by 0.04 eV, and 40 formation energies by 0.07 (root mean squares; 3 and 5% of the gap). From each method's conduction edge, 29 levels lay on average 0.57 eV higher in r²SCAN than in the RPA with G₀W₀'s edge, and 0.40 higher in HSE06 (19 and 14% of G₀W₀'s gap). DD-PBE0's and HISS's differed from the RPA's by 2 and 5% of it (root mean squares), though their gaps are 17% wider. Those tests were made before starts that rearrange the film were added at −1. With about twice the starts, that form's energy then stayed within 0.05 eV at 11 of 16 sites, fell at two, by up to 0.7 eV (about half of r²SCAN's gap), and rose at three, by up to 0.5. In cells eight times as large, 20 forms with two electrons trapped beside one H were relaxed again too. Five of the nine whose filled level lay over r²SCAN's conduction edge or within 0.3 eV of it gave them to the band, but none of 11 deeper ones. With their electrons kept, their levels moved by 0.05 eV (root mean square; 3% of r²SCAN's gap). ", "lab_check": "We found no measured thermodynamic level or formation energy of this defect in an amorphous film, so those and their trends with composition are unchecked. In crystalline ZnO, r²SCAN makes H on an O site a shallow donor, as is observed. Five of hydrogen's harmonic wavenumbers in crystalline ZnO and In₂O₃ were 5.3% from measured ones in r²SCAN (root mean square, with the stretches' anharmonicity taken out), which just misses our bar of 5%. This defect's two were 8% low and 5% high. HSE06's gap of amorphous InGaZnO₄ is 21% under measured ones, and DD-PBE0's and HISS's are 8 to 9% over.", "cell": {"atoms": "In60 Ga6 Zn6 O105", "side_Å": 13.43, "film's_density_g/cm³": 6.57}, "site": "cell 7, site 153 (InGaZn), an O that was chosen at random, apart from its cell's others", "that_O_in_the_perfect_film": {"its_metals_(and_how_many_O_each_has)": "Ga at 1.83 Å (5 O), Zn at 1.94 Å (4 O), In at 2.13 Å (6 O)", "Bader_charge_e": -1.31, "electron's_potential_energy_over_the_mean_at_O_eV": 0.63, "atoms_within_3.5_Å_xyz": "O 0.00 0.00 0.00; Ga -0.85 -1.60 0.28; Zn -0.71 1.36 1.19; In 1.74 1.07 -0.59; O 0.33 -2.60 -0.82; O -2.50 -0.50 1.05; O 1.11 2.39 1.14; O -0.12 0.64 3.01; O 3.04 0.24 1.02; O 2.38 0.04 -2.22; O -0.57 -2.65 1.83; In 1.26 -1.72 -2.51; O 0.92 2.71 -1.64; O -1.84 2.81 0.54"}, "cell's_gap_eV": {"r²SCAN": 1.16, "HSE06": 2.12, "DD-PBE0": 2.81, "HISS": 3.02, "HSE06, relaxed": 2.11}, "calculated_static_permittivity_in_the_correction": 14.6, "charges": [{"charge": "+1", "starting_structures": "23", "hydrogen_is": "H on metal", "hydrogen": [{"nearest_O_Å": 2.509, "its_metals": "Ga at 1.79 Å (4 O), Zn at 2.03 Å (4 O), In at 2.20 Å (5 O)", "Bader_charge_e": -0.5}], "from_the_chosen_site_Å": 0.14, "film's_change": {"furthest_move": "O by 0.42 Å", "bonds_broken": "1 In–O"}, "atoms_within_3.5_Å_xyz": "H 0.00 0.00 0.00; Ga -0.96 -1.48 0.30; Zn -0.86 1.39 1.21; In 1.72 1.22 -0.64; O -2.24 -0.21 1.11; O 0.15 -2.38 -0.91; O 0.95 2.38 1.07; O -0.14 0.69 2.99; O 2.94 0.32 0.95; O 2.23 0.15 -2.26; O -0.63 -2.59 1.78; In 1.16 -1.62 -2.61; O 0.78 2.81 -1.64; O -1.91 2.88 0.45", "H's_wavenumbers_cm⁻¹": [1176, 898, 572], "formation_energy_eV": {"r²SCAN": 2.46, "HSE06": 2.43, "DD-PBE0": 2.75, "HISS": 3.03}, "of_which_the_images'_correction_in_r²SCAN_eV": 0.1, "to_add_for_a_free_energy_eV": {"for its O, against 0.2 bar of O₂": {"100 °C": -0.38}, "for its H, against 0.05 bar of H₂": {"100 °C": 0.28, "250 °C": 0.4}, "note": "Those two gases can't be in equilibrium together. In H₂, water sets a far lower potential for O, which wasn't calculated."}}, {"charge": "0", "starting_structures": "3, of which 2 gave electrons to the conduction band", "hydrogen_is": "H on metal", "hydrogen": [{"nearest_O_Å": 2.563, "its_metals": "Ga at 1.63 Å (4 O), Zn at 1.87 Å (4 O)", "Bader_charge_e": -0.43}], "trapped_electrons": {"of_the_highest_filled_level": "In with 4 O has 25% (and gains 0.58 e), In with 5 O has 6% (and gains 0.13 e)", "closest_of_those_metals": "In–In at 3.55 Å, against 3.87 in the perfect film"}, "from_the_chosen_site_Å": 0.37, "film's_change": {"furthest_move": "O by 2.57 Å", "move_over_0.5_Å": "6 O and 3 In", "bonds_broken": "7 In–O", "bonds_made": "4 In–O and 1 Zn–O"}, "trapped_electrons'_Kohn–Sham_level_eV": {"r²SCAN": -0.23, "HSE06": -0.73, "DD-PBE0": -1.39, "HISS": -1.29, "HSE06, relaxed": -0.77}, "formation_energy_eV": {"r²SCAN": 5.57, "HSE06": 5.43, "DD-PBE0": 5.45, "HISS": 5.86, "HSE06, relaxed": 5.53}}, {"charge": "−1", "starting_structures": "94, of which 83 gave electrons to the conduction band", "hydrogen_is": "H on metal", "hydrogen": [{"nearest_O_Å": 2.506, "its_metals": "Ga at 1.70 Å (4 O), Zn at 2.01 Å (4 O)", "Bader_charge_e": -0.49}], "trapped_electrons": {"of_the_highest_filled_level": "In with 3 O has 21% (and gains 0.62 e), In with 4 O has 14% (and gains 0.39 e)", "closest_of_those_metals": "In–In at 2.88 Å, against 3.50 in the perfect film"}, "from_the_chosen_site_Å": 0.11, "film's_change": {"furthest_move": "O by 1.63 Å", "move_over_0.5_Å": "3 O and 2 In", "bonds_broken": "8 In–O", "bonds_made": "4 In–O"}, "atoms_within_3.5_Å_xyz": "H 0.00 0.00 0.00; Ga -0.90 -1.42 0.20; Zn -0.78 1.33 1.29; In 1.91 1.38 -0.77; O -2.24 -0.17 1.10; O 0.22 -2.37 -1.02; O 1.03 2.34 1.02; O -0.66 -2.62 1.62; O 3.09 0.33 0.69; O -0.08 0.73 3.12; O 2.21 0.19 -2.34; O -1.80 2.84 0.47; In 1.30 -1.65 -2.71; O -2.34 -2.50 -0.53", "H's_wavenumbers_cm⁻¹": [1363, 919, 550], "trapped_electrons'_Kohn–Sham_level_eV": {"r²SCAN": 0.03, "HSE06": -0.44, "DD-PBE0": -1.08, "HISS": -0.88, "HSE06, relaxed": -0.65}, "formation_energy_eV": {"r²SCAN": 4.96, "HSE06": 4.52, "DD-PBE0": 4.24, "HISS": 4.57, "HSE06, relaxed": 4.5}, "of_which_the_images'_correction_in_r²SCAN_eV": 0.06, "to_add_for_a_free_energy_eV": {"for its O, against 0.2 bar of O₂": {"100 °C": -0.38}, "for its H, against 0.05 bar of H₂": {"100 °C": 0.29}, "note": "Those two gases can't be in equilibrium together. In H₂, water sets a far lower potential for O, which wasn't calculated."}}], "level_(+1/−1)_from_the_conduction_edge_eV": {"r²SCAN": 1.25, "HSE06": 1.04, "DD-PBE0": 0.75, "HISS": 0.77}, "stable_charge_at_the_conduction_edge,_before_any_hop": {"r²SCAN": "+1", "HSE06": "+1", "DD-PBE0": "+1", "HISS": "+1"}, "those_methods_agree_on_it": true, "notes": ["At charge +1, relaxing in HSE06 led to another structure, with a move of 0.7 Å, so that has no value.", "At charge 0, in r²SCAN, the highest filled level lies over the conduction edge or within 0.6 eV of it, so in a larger cell the band may take its electrons.", "At charge 0, the form given is a separate and much higher structure, and not the lowest charge's form with one electron fewer, so no level is taken from it.", "At charge −1, in r²SCAN, the highest filled level lies over the conduction edge or within 0.3 eV of it, so in a larger cell the band may take its electrons.", "HSE06's relaxation of the perfect film moved an atom by 0.6 Å, so its formation energies may include a change of the film's own."], "note_on_the_runs": "A run of rough relaxations has up to four, with the time of all and the steps of the longest.", "run_times": ["rough r²SCAN relaxations of a search, in our DFT code, 11 runs (177 atoms): 55 to 333 s each on 8 vCPUs (AMD EPYC).", "relaxations with a learned potential, and not DFT (177 atoms): 11 s on one shared H100.", "rough r²SCAN relaxations of a search, in our DFT code, 40 runs (177 atoms): 186 to 3,098 s each on 4 vCPUs (AMD EPYC, AMD EPYC 9755, Intel Xeon).", "r²SCAN relaxation and single point, in our DFT code, 3 runs (177 atoms): 328 to 1,081 s each on 8 vCPUs (AMD EPYC 9755, Intel Xeon).", "single points in HSE06, DD-PBE0, HISS, with the search for lower states, in our DFT code, 2 runs (177 atoms): 48 to 53 s each on one H200.", "HSE06 relaxation and single point, in our DFT code, 2 runs (177 atoms): 23 to 28 s each on one H200.", "r²SCAN force constants by finite differences, in our DFT code, 3 runs (177 atoms): 220 to 374 s each on 8 vCPUs (AMD EPYC, AMD EPYC 9755).", "single points in HSE06, DD-PBE0, HISS, with the search for lower states, in our DFT code, 2 runs (177 atoms): 70 to 155 s each on one H100.", "HSE06 relaxation and single point, in our DFT code, 2 runs (177 atoms): 31 to 67 s each on one H100.", "the molecule O₂ in each method, in our DFT code (2 atoms): 82 s on one H200.", "the molecule H₂ in each method, in our DFT code (2 atoms): 65 s on one H200.", "rough r²SCAN relaxations of a search, in our DFT code (177 atoms): 9 s on one H200.", "r²SCAN relaxation and single point, in our DFT code (177 atoms): 16 s on one H200.", "single points in r²SCAN, HSE06, DD-PBE0, HISS, with the search for lower states, in our DFT code (177 atoms): 148 s on one H200.", "single points in HSE06, with the search for lower states, in our DFT code (177 atoms): 44 s on one H200."]}